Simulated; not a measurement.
{"formula": "Ag6ReF12", "space_group": "R-3", "property": "plasma frequency and Fermi velocity", "method": {"name": "r²SCAN", "program": "The DFT code and BoltzTraP2 26.3.1", "known_error": "In our tests on 28 metals, its plasma frequencies missed the measured ones by 13% in the median and were mostly too high, most of all in the magnets Fe and FeSn, at 1.7 and 2.6 times the measured."}, "notes": ["BoltzTraP2 interpolated the bands from 376 irreducible k-points. The sums over the Fermi surface are at 300 K, without spin–orbit coupling. The plasma frequency is Drude's, unscreened. All electrons are taken to have one mean free path λ, which isn't calculated. Correlations that make electrons heavier are left out.", "These are the figures of the magnetic order that is given, and can change much with that order.", "The remaining notes are on the crystal's structure and ground state.", "Without a U, r²SCAN can turn an insulating oxide or halide with moments into a metal.", "The magnetic orders were compared without spin–orbit coupling, which is strong on Re, and can change which is lowest.", "r²SCAN can give a metal moments that are too large, or that the real one lacks, and can choose the wrong order."], "caution": "The crystal's structure or ground state is in some doubt; see the notes after the results.", "structure": {"cell": {"a": 10.165, "c": 9.823}, "sites": [["Ag", "18f", 0.0323, 0.2462, 0.6427], ["Re", "3a", 0, 0, 0], ["F", "18f", 0.0147, 0.2255, 0.3924], ["F", "18f", 0.057, 0.1784, 0.8933]], "relaxed_in": "r²SCAN", "starting_structure": "a calculated one from the Alexandria database"}, "values": {"plasma_frequency_eV": 0.57, "rms_fermi_velocity_1e5_m_per_s": 0.72, "resistivity_times_mean_free_path_1e-16_ohm_m2": 113, "lowest_plasma_frequency_eV": 0.55, "highest_plasma_frequency_eV": 0.61, "resistivity_times_mean_free_path_along_best_axis_1e-16_ohm_m2": 92.9, "resistivity_times_mean_free_path_along_worst_axis_1e-16_ohm_m2": 127, "spin_polarisation_of_current_percent": 100}, "ground_state": {"method": "r²SCAN", "program": "dft", "energy_above_hull_meV_per_atom": 71, "magnetic_order": "ferromagnetic"}, "notes_on_the_results": {"notes": ["The plasma frequency is 0.55 eV in the ab plane and 0.61 along c, with a root mean square of 0.57.", "The resistivity times λ is 127 × 10⁻¹⁶ Ω m² in the ab plane and 92.9 along c, with a harmonic mean of 113.", "The mean plasma frequency is 0.57 eV for the majority spin and 0.00 eV for the minority spin, which add in squares. In these sums the two spins have 0.37 and 0.00 states per eV and atom. With one relaxation time, the current's spin polarisation is 100%, in favour of the majority spin.", "The remaining notes are on the crystal's structure and ground state.", "The Re ions lie on a symmetry axis and, by a rough count from the net moment, may have their d level partly filled. Uniform strains that split it led to no clearly lower state, but no run started from a Jahn–Teller distortion that alternates from ion to ion. So r²SCAN could have missed a gap that needs such a distortion, or an order of the orbitals or charges.", "The ground state's Fermi level lies about 0.2 eV below a gap of about 1.6 eV, with 2 holes between them for every 19 atoms."]}, "run_times": {"this_property": ["r²SCAN single point with band energies, 5 runs (19 atoms, 8×8×8 k-mesh, spin-polarised): from 44 s (bands at 50 k-points) to 1.9 min (bands at 320 k-points) on 16 vCPUs (Intel Xeon), summing to 7.0 min.", "BoltzTraP2, band interpolation and Boltzmann transport, 3 runs (19 atoms, 11 bands): from 6 s (376 irreducible k-points) to 8 s (138 irreducible k-points) on 4 vCPUs (AMD EPYC), summing to 22 s.", "Together these used 1.9 vCPU-hours."]}}